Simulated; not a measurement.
{"formula": "KAcCuO3", "space_group": "C2/m", "property": "effective masses", "method": {"name": "r²SCAN without spin–orbit coupling or phonons, as the bare bands' conductivity masses, averaged over each edge's carriers at 300 K", "program": "The DFT code and BoltzTraP2 26.3.1", "known_error": "We have no test on magnets, whose masses depend strongly on the functional."}, "notes": ["A carrier's mass is the harmonic mean over directions.", "The distance to the next band is the least at one k-point, among the states within 0.1 eV of the edge.", "The masses are averaged over magnetic domains.", "Spin–orbit coupling on its heavy atoms can change the masses markedly.", "The moments are held in their order, which a real crystal may have lost at 300 K. Another order, even of nearly the same energy, can halve or double a heavy mass.", "Values are capped at 50 mₑ. A heavier mass is only rough, and the interpolation's noise can make it far too light.", "The remaining notes are on the crystal's structure and ground state.", "r²SCAN binds monovalent Cu in oxides too weakly against divalent Cu and the metal, by about 0.1 eV for each Cu atom in our test against measurement. So it makes Cu₂O unstable against CuO and Cu, though the real one is stable.", "r²SCAN can choose the wrong magnetic order, or give one to a crystal that really has none."], "caution": "Some of these results are doubtful; see the notes after them.", "structure": {"cell": {"a": 13.58, "b": 4.036, "c": 7.462, "beta": 107.03}, "sites": [["K", "4i", 0.1374, 0, 0.0659], ["Cu", "4i", 0.4932, 0, 0.7235], ["Ac", "4i", 0.1512, 0, 0.5918], ["O", "4i", 0.007, 0, 0.289], ["O", "4i", 0.3439, 0, 0.6372], ["O", "4i", 0.3589, 0, 0.208]], "relaxed_in": "r²SCAN", "starting_structure": "a calculated one from the Alexandria database"}, "values": {"electron_mass_mₑ": 1.7, "electron_masses_by_direction_mₑ": {"along b": 0.6, "at 2° from a": 16, "at 2° from the normal to the ab plane": "over 50"}, "electron_density_of_states_mass_mₑ": 7.7, "effective_density_of_conduction_states_at_300_K_per_cm3": 5.3e+20, "distance_to_the_next_conduction_band_of_its_spin_eV": 0.0, "hole_mass_mₑ": 0.81, "hole_masses_by_direction_mₑ": {"along b": 0.28, "at 5° from a": 7.8, "at 5° from the normal to the ab plane": "over 50"}, "hole_density_of_states_mass_mₑ": 4.5, "effective_density_of_valence_states_at_300_K_per_cm3": 2.4e+20, "distance_to_the_next_valence_band_of_its_spin_eV": 0.0}, "ground_state": {"method": "r²SCAN", "program": "dft", "energy_above_hull_meV_per_atom": 9, "magnetic_order": "antiferromagnetic"}, "notes_on_the_results": {"notes": ["Electrons: 0.60 mₑ along b, 16.1 at 2° from a and 420 at 2° from the normal to the ab plane, with a harmonic mean of 1.75. Their density-of-states mass, with all bands and valleys, is 7.66 mₑ. At the edge's own wavevector, the next band of its spin lies 0.01 eV higher. Among the states within 0.1 eV of the edge, that vertical distance falls to zero.", "Holes: 0.28 mₑ along b, 7.82 at 5° from a and 140 at 5° from the normal to the ab plane, with a harmonic mean of 0.81. Their density-of-states mass, with all bands and valleys, is 4.54 mₑ. At the edge's own wavevector, the next band of its spin lies 0.04 eV lower. Among the states within 0.1 eV of the edge, that vertical distance falls to zero.", "The gap of these bands, 1.09 eV, is well under HSE06's, 3.16, but HSE06 can overstate the gaps of such compounds, so either may be the nearer.", "The magnetic cell is twice as large as the crystal's primitive cell. That folds the bands, so the next band can be the same one, brought from another wavevector.", "The remaining notes are on the crystal's structure and ground state.", "Without a U, the gap in r²SCAN of a compound with moments on an open d shell can be several times too narrow."]}, "run_times": {"this_property": ["r²SCAN single point with band energies, 5 runs (24 atoms, 120 k-points, spin-polarised): from 3.5 min (bands at 74 k-points) to 7.0 min (bands at 320 k-points) on 16 vCPUs (Intel Xeon), summing to 27 min.", "BoltzTraP2, band interpolation and Boltzmann transport (24 atoms, 8 bands, 602 irreducible k-points): 9 s on 4 vCPUs (AMD EPYC).", "Together these used 7.3 vCPU-hours."]}}